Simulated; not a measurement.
{"formula": "Li4Sn3O8", "space_group": "R-3m", "property": "spin–orbit splittings at the band edges", "method": {"name": "r²SCAN with spin–orbit coupling", "program": "dft", "known_error": "In our tests on 11 semiconductors with no atom heavier than tellurium, r²SCAN's split-off energies were typically 5% under the measured ones (in Carrier and Wei, arXiv:cond-mat/0403409), while its gaps are usually too narrow, and its spin splittings have had only one test against measurement (Sakano et al., arXiv:1205.3005)."}, "notes": ["The bands, and so the gap, were made self-consistent with spin–orbit coupling, with no atom moved.", "The crystal has an inversion, which with time reversal keeps every level twofold, so no band's spins are split.", "Coordinates of k are in the reciprocal axes of the conventional cell.", "The remaining notes are on the crystal's structure and ground state.", "The gap in r²SCAN is typically 20 to 30% too narrow, by our tests."], "structure": {"cell": {"a": 6.171, "c": 15.474}, "sites": [["Li", "3a", 0, 0, 0], ["Li", "3b", 0, 0, 0.5], ["Li", "6c", 0, 0, 0.3602], ["Sn", "9d", 0.5, 0, 0.5], ["O", "6c", 0, 0, 0.2389], ["O", "18h", 0.1602, 0.8398, 0.0954]], "relaxed_in": "r²SCAN", "starting_structure": "a calculated one, made by putting other elements into a structure from the Materials Project or the Crystallography Open Database and relaxing it with the learned potential PET-OMat"}, "values": {"r²SCAN_gap_without_the_coupling_eV": 3.38, "r²SCAN_gap_with_the_coupling_eV": 3.38, "valence_top_at": "near k = (0, 0.21, 0.29)", "conduction_bottom_at": "Γ", "valence_spin_splitting_meV": 0, "valence_spin_splitting_coefficient_α_eV_Å": 0, "conduction_spin_splitting_meV": 0, "conduction_spin_splitting_coefficient_α_eV_Å": 0}, "ground_state": {"method": "r²SCAN", "program": "dft", "energy_above_hull_meV_per_atom": 56, "magnetic_order": "none"}, "notes_on_the_results": {"notes": ["Without the coupling, neither edge is a threefold level that lies clear of the other bands, so no split-off energy is given."]}, "run_times": {"this_property": ["r²SCAN+SOC single point with band energies (15 atoms, 4×4×4 k-mesh, with a search for the band edges over many further k-points): 9 s on 16 vCPUs (Intel Xeon)."]}}